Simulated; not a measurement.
{"title": "CF₃I breaking its C–I bond, on bare GaAs(110)", "sort": "an etchant's dissociation", "process": "chemical etching, by neutral molecules or atoms in a vacuum, with no ions, light or solvent", "equation": "the surface + CF₃I(g) → CF₃ (on 1 As) + I (on 1 Ga)", "notation": "A star marks an atom that is bound to the rest of the solid, a dot a dangling bond, and (g) one molecule or atom in the gas.", "surface": "bare GaAs(110).", "molecules": ["CF₃I, trifluoroiodomethane"], "series": [{"series": "A molecule breaks one of its bonds on a bare surface (the surface: bare GaAs(110))", "what_changes": "the etchant", "here": "CF₃I"}, {"series": "A molecule breaks one of its bonds on a bare surface (the etchant: CF₃I)", "what_changes": "the surface and its site", "here": "bare GaAs(110)"}], "method": {"slab": "The slab was cut from the bulk crystal, with 5 atomic layers and a bare, relaxed back. The lowest 2 are held. For this record DFT relaxed all but the 24 held atoms of the slab's 60 (Ga₃₀As₃₀), in a periodic cell of 11.98 by 11.30 Å at 90° (1.35 nm²) that is 25 Å high. The cell's sides and the held atoms' places were set beforehand, with our DFT code, another plane-wave PAW code.", "dft": "Plane-wave PAW DFT in VASP 6.6.1, with a cutoff of 500 eV, a 2×2 mesh of k-points shifted from Γ by 0.5 and 0.5 of a step, Gaussian smearing of 0.01 eV and a dipole correction. Each gas is one molecule in a box, at the same cutoff. The PAW datasets are VASP's As_GW, As_d, C_GW_new, F_GW_new, Ga_d and I, whose projectors are applied in real space on slabs. Of an element's two, the one with the d shell as valence is for its atoms in the bonds that the search named, those that leave, those bound to N, O or F before the step, and a gas's. Structures were converged on r²SCAN+rVV10's own forces, to 0.045 eV/Å unless a doubt says otherwise, by our optimiser, in which a learned potential only chooses the next point. Each energy is then a single point from a fresh start, with its total moment held at a whole number. Where a closed shell on a slab had orbitals that polarise easily, or a narrow gap, a start with opposed moments was tried too, and a triplet if that won, if the gap was narrow or, in r²SCAN+rVV10, if one atom had filled and empty levels close together. A molecule with a small gap was tried at other total moments. Other methods began from r²SCAN+rVV10's moments, and on a slab kept an open shell's total. The lowest state is given, and that search can miss a lower one. The values in HSE06-D3(BJ), rev-vdW-DF2 and RPBE are such single points on r²SCAN+rVV10's structures, and not those methods' own minima or saddles. RPBE has no dispersion term, so can put a state that dispersion binds, as it does a large adsorbed molecule, far too high. Short launches in RPBE start each run, seed its spins, and print the charges of r²SCAN+rVV10's orbitals, which they then hold still. Their energies and forces, of which VASP can warn, aren't used. HSE06's exact exchange is on VASP's coarser grid (PRECFOCK = Fast), which by an estimate puts about 1% of such cases off by 0.02 to 0.05 eV, or over 10% of a small value.", "search": "Paths were searched with the potential PET-MAD (PET-MAD-S 1.6, learned from r²SCAN without spin), with D3(BJ) added. From 4 choices of reacting atoms it relaxed 96 poses with the bonds half made, tried to climb from 16 of them to saddles, and drove the bonds from 10 other starts, and found 12 paths, repeats included. The choices were of these sorts: with only I drawn to Ga; with I drawn to Ga and C to As; with I drawn to Ga and C to Ga. 6 of the lowest paths were then tried in DFT. The record gives one that runs downhill from the gas if there is one, and otherwise the lowest, preferring those without side reactions. Each saddle has a negative curvature in DFT, and was followed down on both sides. A lower path, or another reaction altogether, may exist. Any barrier between the gas and the path's start wasn't searched for in DFT. Beside those counts, a second search from 36 new starts, with another learned potential, offered DFT two further paths. The lowest product was also sought by a second search, from new starts.", "zero_point_terms": "They are harmonic, from the vibrations of 11 atoms at and around the reacting bonds, with all the others held. DFT's are from central differences of 0.03 Å, which soften the turning of an X–H, so that a free H₂'s or HF's reads up to about 200i cm⁻¹. "}, "known_errors": ["This sort of step hasn't been checked against measurements. Where 17 saddles from the same search were set against experiments, mostly for small molecules on silicon and metals, r²SCAN+rVV10's energy from the gas was off by 0.38 eV on average (70% of their mean size), and too low in 16. These checks, and any counts of repeated searches, are from calculations in our DFT code, another code. The quickest 26 of 28 steps that were searched afresh in both codes had the same sort of outcome, though in one a search found only a part of the path. Their r²SCAN+rVV10 barriers and other energies differed by a mean 0.018 eV (under 2%), and by at most 0.05 eV but for two reaction energies (0.13 and 0.28 eV), whose searches probably found different products. The other 2 weren't compared.", "In a random 44 steps with a whole barrier, a harder search from another seed moved that by a mean 0.04 eV (3%), and lowered no highest saddle by over 0.05 eV, but in two it found only a barrier 0.3 or 0.5 eV (5 or 48%) higher. Of eight with a partial or stray path, it lowered one by 1.05 eV (75% of those barriers' mean). Of 11 with no barrier, it gave a saddle in one. ", "Energies are electronic ones, extrapolated to no smearing, with no zero-point, thermal or entropy terms and no spin–orbit coupling. They hold for this slab and coverage, and the slab's size wasn't varied for this case.", "The usual search tries only some starts, at nearby pairs of sites, so for a dissociation it can miss a much easier route, such as an attack from another side or by a farther atom."], "doubts": ["Some of these results are doubtful; see the notes after them."], "reacting_bonds": {"mechanism_searched": "One C–I bond parts. The halves were drawn towards open atoms of the surface, but are free to end anywhere, or to part further.", "site_and_mechanism": "with I drawn to Ga and C to As", "bonds_to_break": ["I65–C61"], "pairs_that_the_search_drew_together": ["Ga49–I65", "As55–C61"]}, "outcome": "One saddle was found on the path.", "values": [{"quantity": "barrier", "definition": "The energy of the saddle less that of the path's start.", "eV": {"r²SCAN+rVV10": 1.35, "HSE06-D3(BJ)": 1.53, "rev-vdW-DF2": 1.31, "RPBE": 1.34}, "agreement": "The slab's 3 methods with dispersion span 0.22 eV, or 16% of r²SCAN+rVV10's value.", "zero_point_term_to_add_eV": {"r²SCAN+rVV10": -0.04}}, {"quantity": "saddle's energy from the gas", "definition": "The energy of the saddle less that of the reactants apart. It's negative where the saddle lies below the gas's level.", "eV": {"r²SCAN+rVV10": 0.76, "HSE06-D3(BJ)": 0.81, "rev-vdW-DF2": 0.74, "RPBE": 1.43}, "agreement": "The slab's 3 methods with dispersion agree on the sign, and span 0.07 eV, or 9% of r²SCAN+rVV10's value. RPBE, without dispersion, has the same sign as r²SCAN+rVV10.", "zero_point_term_to_add_eV": {"r²SCAN+rVV10": -0.02}}, {"quantity": "reverse barrier", "definition": "The energy of the saddle less that of the path's end.", "eV": {"r²SCAN+rVV10": 2.65, "HSE06-D3(BJ)": 2.86, "rev-vdW-DF2": 2.44, "RPBE": 2.3}, "agreement": "The slab's 3 methods with dispersion span 0.42 eV, or 16% of r²SCAN+rVV10's value.", "zero_point_term_to_add_eV": {"r²SCAN+rVV10": -0.04}}, {"quantity": "largest rise", "definition": "Each method's own largest rise from one state to a later one, between the reactants and the products, among the states that it calculated. In r²SCAN+rVV10 it's from the path's start to the saddle.", "eV": {"r²SCAN+rVV10": 1.35, "HSE06-D3(BJ)": 1.53, "rev-vdW-DF2": 1.31, "RPBE": 1.43}, "agreement": "The slab's 3 methods with dispersion span 0.22 eV, or 16% of r²SCAN+rVV10's value.", "zero_point_term_to_add_eV": {"r²SCAN+rVV10": -0.04}}, {"quantity": "adsorption energy", "definition": "The energy of the path's start less that of the reactants apart. It's negative where the gas binds, before it reacts. Only places near the reacting sites were searched.", "eV": {"r²SCAN+rVV10": -0.6, "HSE06-D3(BJ)": -0.72, "rev-vdW-DF2": -0.57, "RPBE": 0.08}, "agreement": "The slab's 3 methods with dispersion agree on the sign, and span 0.15 eV, or 25% of r²SCAN+rVV10's value. RPBE, without dispersion, has the opposite sign to r²SCAN+rVV10.", "zero_point_term_to_add_eV": {"r²SCAN+rVV10": 0.01}}, {"quantity": "reaction energy", "definition": "The energy of the path's end less that of the reactants apart. It's negative where the step releases energy. The product is the minimum in which this path ends, and may not be the lowest.", "eV": {"r²SCAN+rVV10": -1.9, "HSE06-D3(BJ)": -2.04, "rev-vdW-DF2": -1.7, "RPBE": -0.87}, "agreement": "The slab's 3 methods with dispersion agree on the sign, and span 0.34 eV, or 18% of r²SCAN+rVV10's value. RPBE, without dispersion, has the same sign as r²SCAN+rVV10.", "zero_point_term_to_add_eV": {"r²SCAN+rVV10": 0.01}}], "rate_constants": {"about": "log₁₀ of rates in s⁻¹ over one saddle at one site, by harmonic transition-state theory. Each takes its method's energies, and r²SCAN+rVV10's quantum vibrations of the atoms that the zero-point terms cover, with those under 50 cm⁻¹ raised to that. The spread is that of the methods with dispersion. It isn't the whole error, since tunnelling, other paths, anharmonic motion and the other atoms' entropy are left out. None is given where a barrier is too low for the theory, or from a molecule that the method binds by under 3kT. They haven't been checked against measurements, and aren't rates of growth or etching.", "tables": [{"of": "From the gas over the saddle. It's for a free site and an ideal gas at 1 Torr, and holds while adsorbed molecules mostly desorb again. None is given where they would mostly fill the site.", "rates": [{"celsius": 25, "log10_per_second": {"r²SCAN+rVV10": -12.0, "HSE06-D3(BJ)": -12.9, "rev-vdW-DF2": -11.7, "RPBE": -23.3}, "spread_in_decades": 1.2}, {"celsius": 250, "log10_per_second": {"r²SCAN+rVV10": -6.1, "HSE06-D3(BJ)": -6.7, "rev-vdW-DF2": -6.0, "RPBE": -12.6}, "spread_in_decades": 0.7}, {"celsius": 600, "log10_per_second": {"r²SCAN+rVV10": -2.8, "HSE06-D3(BJ)": -3.1, "rev-vdW-DF2": -2.7, "RPBE": -6.7}, "spread_in_decades": 0.4}]}, {"of": "From the path's start over the saddle. The molecule can desorb instead, so this doesn't rank gases by how readily they react.", "rates": [{"celsius": 25, "log10_per_second": {"r²SCAN+rVV10": -9.8, "HSE06-D3(BJ)": -12.8, "rev-vdW-DF2": -9.2, "RPBE": null}, "spread_in_decades": 3.6}, {"celsius": 250, "log10_per_second": {"r²SCAN+rVV10": -0.1, "HSE06-D3(BJ)": -1.8, "rev-vdW-DF2": 0.3, "RPBE": null}, "spread_in_decades": 2.1}, {"celsius": 600, "log10_per_second": {"r²SCAN+rVV10": 5.1, "HSE06-D3(BJ)": 4.1, "rev-vdW-DF2": 5.3, "RPBE": null}, "spread_in_decades": 1.2}]}, {"of": "Backwards from the path's end over the saddle.", "rates": [{"celsius": 25, "log10_per_second": {"r²SCAN+rVV10": -31.7, "HSE06-D3(BJ)": -35.1, "rev-vdW-DF2": -28.0, "RPBE": -25.7}, "spread_in_decades": 7.1}, {"celsius": 250, "log10_per_second": {"r²SCAN+rVV10": -12.5, "HSE06-D3(BJ)": -14.4, "rev-vdW-DF2": -10.4, "RPBE": -9.1}, "spread_in_decades": 4.0}, {"celsius": 600, "log10_per_second": {"r²SCAN+rVV10": -2.2, "HSE06-D3(BJ)": -3.4, "rev-vdW-DF2": -1.0, "RPBE": -0.2}, "spread_in_decades": 2.4}]}]}, "notes": ["A separate search over sites and conformers found no product of this equation alone that lies more than 0.05 eV below this path's.", "In rev-vdW-DF2 the atoms' moments differ much from r²SCAN+rVV10's in the saddle."], "states": {"about": "All of these are r²SCAN+rVV10's, unless a key names another method. An atom's number is its place in the cell, and a bonded neighbour is any atom within about 1.3 times the sum of the covalent radii, which at a saddle can be a mere contact. Energies count from the surface before the step, with any arriving gas far away. An imaginary wavenumber is from DFT's curvature along a direction that the optimiser's model gave, so its size is roughly a lower limit. An atom's moment is that within its Voronoi cell. A slab's gap and edges are those of the whole thin slab at its k-points, surface states and underside included, so they aren't the material's own. Those points omit Γ, so they can overstate even the slab's gap, and serve only to compare states. Where a molecule has no bound empty level, its LUMO is a state of its box. The dipole is the whole cell's, and is positive where its positive end is on top. Bader's charges are from VASP's smooth valence density, in basins that critic2 found, and in tests lay up to 0.23 e from those of our DFT code (about 6% of Si's, and 10% of H's). ", "in_order": [{"state": "the surface before the step", "is": "a minimum", "bonded_neighbours_Å": {"Ga49": "As43 2.42, As59 2.42, As55 2.42", "As55": "Ga51 2.42, Ga49 2.42, Ga40 2.47"}, "bader_charges_e": {"Ga49": 0.65, "As55": -0.6}, "gap_eV": {"r²SCAN+rVV10": 1.69, "HSE06-D3(BJ)": 2.03}, "band_edges_from_the_vacuum_eV": {"r²SCAN+rVV10": {"highest_filled": -5.54, "lowest_empty": -3.86}, "HSE06-D3(BJ)": {"highest_filled": -5.7, "lowest_empty": -3.67}}, "dipole_e_Å": 0.0}, {"state": "the arriving gas", "is": "a molecule of CIF₃", "lengths_Å": {"I65–C61": 2.16}, "bonded_neighbours_Å": {"C61": "F63 1.33, F64 1.33, F62 1.33, I65 2.16", "I65": "C61 2.16"}, "bader_charges_e": {"C61": 1.85, "I65": 0.13}, "homo_lumo_gap_eV": {"r²SCAN+rVV10": 4.69, "HSE06-D3(BJ)": 5.58}}, {"state": "the path's start", "is": "a minimum", "energy_eV": -0.6, "lengths_Å": {"I65–C61": 2.21, "Ga49–I65": 3.12, "As55–C61": 3.96}, "bonded_neighbours_Å": {"Ga49": "As43 2.43, As59 2.43, As55 2.45, I65 3.12", "As55": "Ga51 2.42, Ga49 2.45, Ga40 2.47", "C61": "F64 1.33, F63 1.33, F62 1.33, I65 2.21", "I65": "C61 2.21, Ga49 3.12"}, "bader_charges_e": {"Ga49": 0.67, "As55": -0.59, "C61": 1.82, "I65": 0.12, "sum over the atoms from the gas": -0.04}, "gap_eV": {"r²SCAN+rVV10": 1.69, "HSE06-D3(BJ)": 2.03}, "dipole_e_Å": 0.05}, {"state": "the saddle", "is": "a saddle", "energy_eV": 0.76, "lengths_Å": {"I65–C61": 2.94, "Ga49–I65": 2.63, "As55–C61": 2.94}, "bonded_neighbours_Å": {"Ga49": "As59 2.43, As43 2.43, As55 2.45, I65 2.63", "As55": "Ga51 2.40, Ga40 2.44, Ga49 2.45", "C61": "F64 1.32, F62 1.33, F63 1.33", "I65": "Ga49 2.63"}, "bader_charges_e": {"Ga49": 0.74, "As55": -0.5, "C61": 1.93, "I65": -0.31, "sum over the atoms from the gas": -0.37}, "moments_muB": {"cell": 0.0, "C61": -0.42, "As55": 0.34}, "gap_eV": {"r²SCAN+rVV10": 0.4, "HSE06-D3(BJ)": 0.7}, "dipole_e_Å": -0.18}, {"state": "the path's end", "is": "a minimum", "energy_eV": -1.9, "lengths_Å": {"I65–C61": 4.43, "Ga49–I65": 2.54, "As55–C61": 2.01}, "bonded_neighbours_Å": {"Ga49": "As59 2.43, As43 2.46, As55 2.55, I65 2.54", "As55": "C61 2.01, Ga51 2.45, Ga40 2.47, Ga49 2.55", "C61": "F62 1.33, F64 1.35, F63 1.35, As55 2.01", "I65": "Ga49 2.54"}, "bader_charges_e": {"Ga49": 0.79, "As55": -0.21, "C61": 1.65, "I65": -0.43, "sum over the atoms from the gas": -0.82}, "gap_eV": {"r²SCAN+rVV10": 1.67, "HSE06-D3(BJ)": 2.03}, "dipole_e_Å": -0.28}]}, "structures": {"about": "Positions in Å of the reacting groups and the atoms that hold them, with the vacuum along +z. The minima and saddles are r²SCAN+rVV10's. The slab is periodic in its plane, so two bonded atoms may be printed a cell apart.", "the path's start": "Ga40 5.98 2.75 12.34; As43 4.00 -1.42 12.22; Ga49 3.95 0.30 13.94; Ga51 7.98 0.39 13.81; As55 5.97 1.56 14.49; As59 1.98 1.62 14.47; C61 4.42 -0.24 17.66; F62 4.17 -0.58 18.92; F63 5.73 -0.28 17.46; F64 3.99 1.00 17.46; I65 3.40 -1.66 16.31", "the saddle": "Ga40 6.00 2.84 12.28; As43 3.98 -1.44 12.23; Ga49 3.86 0.14 14.07; Ga51 8.05 0.36 13.79; As55 5.94 1.42 14.25; As59 1.97 1.61 14.48; C61 5.63 1.54 17.17; F62 5.45 1.05 18.39; F63 6.89 1.95 17.10; F64 4.77 2.54 16.99; I65 4.41 -1.01 16.37", "the path's end": "Ga40 5.98 2.87 12.16; As43 3.98 -1.40 12.29; Ga49 3.77 0.04 14.27; Ga51 8.18 0.32 13.81; As55 5.96 1.32 14.08; As59 1.97 1.65 14.50; C61 6.11 2.61 15.63; F62 6.17 1.98 16.80; F63 7.20 3.39 15.53; F64 5.04 3.43 15.67; I65 4.02 -1.21 16.46"}, "notes_on_the_results": {"doubts": ["The single point of the saddle, whose energy is the one used, lies 0.07 eV below the run that made its structure, so the two are probably in different electronic states."]}, "run_times": ["search for the step's paths with the learned potential PET-MAD and D3(BJ) (65 atoms): 826 s on 16 vCPUs (AMD EPYC).", "starts for a second search with the learned potential PET-MAD and D3(BJ) (65 atoms): 136 s on 8 vCPUs (Intel Xeon).", "searches for saddles and their ends with a learned potential, and not DFT (65 atoms): 46 s on one shared H100.", "single points on a second search's paths with the learned potential PET-MAD and D3(BJ) (65 atoms): 34 s on 4 vCPUs (AMD EPYC).", "r²SCAN+rVV10 relaxation in VASP, with the learned potential PET-MAD choosing the steps, 7 runs (60 to 65 atoms): 505 to 7,495 s each on 32 vCPUs (AMD EPYC, Intel Xeon).", "r²SCAN+rVV10 single point in VASP, after a rough start in RPBE, 9 runs (60 to 65 atoms): 390 to 3,020 s each on 32 vCPUs (AMD EPYC, Intel Xeon).", "r²SCAN+rVV10 relaxation of a molecule in VASP, with the learned potential PET-MAD choosing the steps (5 atoms): 181 s on 8 vCPUs (AMD EPYC).", "r²SCAN+rVV10 single point of a molecule in VASP, after a rough start in RPBE (5 atoms): 87 s on 8 vCPUs (Intel Xeon).", "r²SCAN+rVV10 search for saddles and their ends in VASP, with the learned potential PET-MAD choosing the steps, 2 runs (65 atoms): 43,310 to 86,988 s each on 32 vCPUs (AMD EPYC).", "search for the lowest product with the learned potential PET-MAD and D3(BJ) (65 atoms): 139 s on 16 vCPUs (AMD EPYC).", "first guesses at the step's saddles with the learned potential PET-MAD and D3(BJ) (65 atoms): 103 s on 16 vCPUs (AMD EPYC).", "relaxations with a learned potential, and not DFT (65 atoms): 23 s on one shared H100.", "checks of the proposed structures with the learned potential PET-MAD and D3(BJ) (65 atoms): 14 s on 8 vCPUs (AMD EPYC).", "rev-vdW-DF2 single point of a molecule in VASP, after a rough start in RPBE (5 atoms): 42 s on 8 vCPUs (AMD EPYC).", "RPBE single point of a molecule in VASP, after a rough start in RPBE (5 atoms): 22 s on 8 vCPUs (AMD EPYC).", "HSE06-D3(BJ) single point of a molecule in VASP, after a rough start in RPBE (5 atoms): 36 s on 8 vCPUs (AMD EPYC).", "rev-vdW-DF2 single point in VASP, after a rough start in RPBE, 4 runs (60 to 65 atoms): 586 to 1,482 s each on 32 vCPUs (AMD EPYC, Intel Xeon).", "RPBE single point in VASP, after a rough start in RPBE, 4 runs (60 to 65 atoms): 283 to 960 s each on 32 vCPUs (AMD EPYC, Intel Xeon).", "HSE06-D3(BJ) single point in VASP, after a rough start in RPBE, 4 runs (60 to 65 atoms): 2,073 to 27,264 s each on 32 vCPUs (AMD EPYC).", "r²SCAN+rVV10 force constants by finite differences in VASP, 4 runs (60 to 65 atoms): 5,078 to 11,576 s each on 32 vCPUs (AMD EPYC, Intel Xeon).", "r²SCAN+rVV10 force constants by finite differences in VASP (5 atoms): 777 s on 8 vCPUs (AMD EPYC)."]}